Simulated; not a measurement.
{"formula": "Pd25Ge9", "space_group": "P-3", "property": "orbital make-up of the electronic states", "method": {"name": "r²SCAN, with Löwdin's projections of the states", "program": "our DFT code", "known_error": "In our tests on 61 crystals, our DFT code and VASP agreed within 0.05 eV on a centre and 1 point on a share nine times in ten, but another choice of orbitals often changes a share by 10 to 60% of itself, and typically moves a centre by 0.1 eV, or by 0.3 for an early metal's d and 0.7 for a metal's p."}, "notes": ["Our DFT code projects the states on free atoms' orbitals, made orthogonal by Löwdin's method, and our own script averages over energy, so counts and shares are approximate.", "A shell's centre is the mean energy of the middle 80% of its filled states, over all its element's atoms, and its marks are the means around their 10% and 90% points. Its count includes its share of the bonds, so a formally empty shell has one too.", "Energies are from the Fermi level, and states are counted down to −12 eV, or −17 for Ge 4s and Ge 4p. A shell may have gaps between its marks, so its centre is a mean and needn't be a level. Weight in a distant band can pull a mark far out, and the centre too.", "Densities of states are of both spins, and are converged to about 5%, except beside narrow peaks and in dips. Those at the Fermi level are averaged over about 0.1 eV, so beside a steep edge they take in its tail.", "The rest of the states lies in shells that aren't named, such as most elements' outer s, or in no orbital, as between the atoms. Most metals' empty p shells aren't projected on, so their neighbours' counts and shares take in part of that weight."], "values": {"filled_shells": {"Pd 4d": {"electrons_per_atom": 9.3, "centre_eV": -3.02, "lower_mark_eV": -5.1, "upper_mark_eV": -1.2}, "Ge 4s": {"electrons_per_atom": 1.4, "centre_eV": -9.41, "lower_mark_eV": -10.6, "upper_mark_eV": -2.6}, "Ge 4p": {"electrons_per_atom": 2.7, "centre_eV": -4.29, "lower_mark_eV": -6.1, "upper_mark_eV": -0.8}}, "states_at_the_fermi_level_per_eV_per_atom": 0.38, "mean_states_per_eV_per_atom_in_ranges_from_the_fermi_level": {"−1.5 to 0 eV": 0.89, "−0.3 to 0 eV": 0.44, "0 to 0.3 eV": 0.38, "0 to 1.5 eV": 0.32}, "shares_at_the_fermi_level_percent": {"Pd 4d": 55, "Ge 4p": 28, "Ge 4s": 5, "the rest": 12}, "states_at_the_fermi_level_per_eV_per_atom_of_its_element": {"Pd 4d": 0.29, "Ge 4s": 0.071, "Ge 4p": 0.4}}, "structure": {"cell": {"a": 7.418, "c": 10.612}, "sites": [["Pd", "1a", 0, 0, 0], ["Pd", "2c", 0, 0, 0.2511], ["Pd", "2d", "1/3", "2/3", 0.1061], ["Pd", "2d", "1/3", "2/3", 0.7445], ["Pd", "6g", 0.072, 0.3434, 0.5812], ["Pd", "6g", 0.0704, 0.6924, 0.9307], ["Pd", "6g", 0.0932, 0.4195, 0.3147], ["Ge", "1b", 0, 0, 0.5], ["Ge", "2d", "1/3", "2/3", 0.4812], ["Ge", "6g", 0.0081, 0.665, 0.1777]], "relaxed_in": "r²SCAN", "starting_structure": "a calculated one from the Materials Project"}, "ground_state": {"method": "r²SCAN", "program": "our DFT code", "energy_above_hull_meV_per_atom": 15, "magnetic_order": "none"}, "notes_on_the_results": {"notes": ["Within 1.5 eV of the Fermi level the density of states, per eV and atom and averaged over about 0.1 eV, is highest (1.73) at −1.30 eV. Within 1.5 eV of the Fermi level it is lowest (0.25) at +0.70 eV."]}, "run_times": {"this_property": ["Our DFT code, r²SCAN single point with density of states (34 atoms, 144 k-points, 700-point k-mesh for the density of states): 2.6 min on 16 vCPUs (AMD EPYC)."]}}